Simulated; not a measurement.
{"formula": "MgHgCl4", "space_group": "C2/m", "property": "effective masses", "method": {"name": "r²SCAN+rVV10 without spin–orbit coupling or phonons, as the bare bands' conductivity masses, averaged over each edge's carriers at 300 K", "program": "The DFT code and BoltzTraP2 26.3.1", "known_error": "In our tests against HSE06 with spin–orbit coupling, r²SCAN's mean masses were 8% off for the electrons of 12 semiconductors and 13% off for the holes of nine, which were mostly too light."}, "notes": ["The layers lie in the bc plane.", "A carrier's mass is the harmonic mean over directions.", "The distance to the next band is the least at one k-point, among the states within 0.1 eV of the edge.", "Spin–orbit coupling on its heavy atoms can change the masses markedly.", "Coordinates of k are in the reciprocal axes of the conventional cell.", "The remaining notes are on the crystal's structure and ground state.", "The gap of a halide in r²SCAN+rVV10 is typically 25 to 35% too narrow, by our tests."], "values": {"electron_mass_mₑ": 0.48, "electron_masses_by_direction_mₑ": {"at 15° from c": 0.4, "along b": 0.42, "at 15° from the normal to the bc plane": 0.73}, "electron_mass_within_layers_mₑ": 0.41, "electron_density_of_states_mass_mₑ": 0.48, "effective_density_of_conduction_states_at_300_K_per_cm3": 8.3e+18, "conduction_bottom_at": "Γ", "distance_to_the_next_conduction_band_eV": 3.41, "hole_mass_mₑ": 1.9, "hole_masses_by_direction_mₑ": {"at 19° from [10−1]": 1.4, "along b": 1.5, "at 23° from the normal to the bc plane": 4.3}, "hole_mass_within_layers_mₑ": 1.6, "hole_density_of_states_mass_mₑ": 6.5, "effective_density_of_valence_states_at_300_K_per_cm3": 4.1e+20, "valence_top_at": "zone-boundary point k = (1, 0, −0.5)", "distance_to_the_next_valence_band_eV": 0.0}, "structure": {"cell": {"a": 13.392, "b": 3.734, "c": 6.593, "beta": 119.72}, "sites": [["Mg", "2a", 0, 0, 0], ["Hg", "2d", 0, 0.5, 0.5], ["Cl", "4i", 0.1232, 0, 0.438], ["Cl", "4i", 0.3797, 0, 0.027]], "relaxed_in": "r²SCAN+rVV10", "starting_structure": "a calculated one from the Alexandria database"}, "ground_state": {"method": "r²SCAN+rVV10", "program": "dft", "energy_above_hull_meV_per_atom": 31, "magnetic_order": "none"}, "run_times": {"this_property": ["r²SCAN+rVV10 single point with band energies (6 atoms, 72 k-points, bands at 112 k-points): 14 s on 4 vCPUs (Intel Xeon).", "r²SCAN+rVV10 single point with band energies, 4 runs (6 atoms, 72 k-points): from 6 s (bands at 320 k-points) to 12 s (bands at 306 k-points) on 16 vCPUs (Intel Xeon), summing to 38 s.", "BoltzTraP2, band interpolation and Boltzmann transport (6 atoms, 4 bands, 643 irreducible k-points): 8 s on 4 vCPUs (Intel Xeon).", "Together these used 12 vCPU-minutes."]}}